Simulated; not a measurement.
{"formula": "YFe2Al2B", "space_group": "P4/mmm", "property": "plasma frequency and Fermi velocity", "method": {"name": "r²SCAN", "program": "The DFT code and BoltzTraP2 26.3.1", "known_error": "In our tests on 28 metals, its plasma frequencies missed the measured ones by 13% in the median and were mostly too high, most of all in the magnets Fe and FeSn, at 1.7 and 2.6 times the measured."}, "notes": ["BoltzTraP2 interpolated the bands from 9826 irreducible k-points. The sums over the Fermi surface are at 300 K, without spin–orbit coupling, averaged over magnetic domains. The plasma frequency is Drude's, unscreened. All electrons are taken to have one mean free path λ, which isn't calculated. Correlations that make electrons heavier are left out.", "These are the figures of the magnetic order that is given, and can change much with that order.", "The remaining notes are on the crystal's structure and ground state.", "r²SCAN puts the magnetic metals Cr, Fe and Co too low in energy beside many of their compounds, so one that has been made can seem unstable, most of all where that element is among its competing phases.", "r²SCAN can give a metal moments that are too large, or that the real one lacks, and can choose the wrong order."], "caution": "The crystal's structure or ground state is in some doubt; see the notes after the results.", "values": {"plasma_frequency_eV": 2.47, "rms_fermi_velocity_1e5_m_per_s": 2.63, "resistivity_times_mean_free_path_1e-16_ohm_m2": 23.2, "lowest_plasma_frequency_eV": 2.39, "highest_plasma_frequency_eV": 2.51, "resistivity_times_mean_free_path_along_best_axis_1e-16_ohm_m2": 22.6, "resistivity_times_mean_free_path_along_worst_axis_1e-16_ohm_m2": 24.4}, "structure": {"cell": {"a": 4.001, "c": 5.499}, "sites": [["Y", "1a", 0, 0, 0], ["Fe", "2e", 0, 0.5, 0.5], ["Al", "2h", 0.5, 0.5, 0.2397], ["B", "1b", 0, 0, 0.5]], "relaxed_in": "r²SCAN", "starting_structure": "a calculated one, made by putting other elements into a structure from the Materials Project or the Crystallography Open Database and relaxing it with the learned potential PET-OMat"}, "ground_state": {"method": "r²SCAN", "program": "dft", "energy_above_hull_meV_per_atom": 79, "magnetic_order": "antiferromagnetic"}, "notes_on_the_results": {"notes": ["The plasma frequency is 2.51 eV in the ab plane and 2.39 along c, with a root mean square of 2.47. On their own k-mesh, these sums have 0.49 states per eV and atom at the Fermi level.", "The resistivity times λ is 22.6 × 10⁻¹⁶ Ω m² in the ab plane and 24.4 along c, with a harmonic mean of 23.2.", "The remaining notes are on the crystal's structure and ground state.", "In its magnetic order, a distortion strains the crystal by up to 1.0%, which is averaged out in the structure that is given."]}, "run_times": {"this_property": ["r²SCAN single point with band energies, 28 runs (12 atoms, 504 k-points, spin-polarised): from 21 s (bands at 90 k-points) to 47 s (bands at 320 k-points) on 16 vCPUs (AMD EPYC), summing to 15 min.", "BoltzTraP2, band interpolation and Boltzmann transport, 4 runs (12 atoms, 10 bands): from 5 s (510 irreducible k-points) to 11 s (1,305 irreducible k-points) on 4 vCPUs (Intel Xeon), summing to 28 s.", "BoltzTraP2, band interpolation and Boltzmann transport, 2 runs (12 atoms, 10 bands): 60 s (3,600 irreducible k-points) and 5.3 min (9,826 irreducible k-points) on 32 vCPUs (AMD EPYC).", "Together these used 7.5 vCPU-hours."]}}